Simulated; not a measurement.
{"material": "TaGe₂ on GaAs(110)", "family": "semiconductors under one contact", "design": {"semiconductor": "GaAs", "face": "(110)", "contact": "TaGe2"}, "name": "TaGe₂ on GaAs(110)", "semiconductor": "GaAs", "semiconductor_face": "(110)", "contact": "TaGe2", "contact_structure": "CrSi₂ type", "contact_space_group": "P6_222", "spin": "none, so any magnetic order is left out", "terminating_element": null, "segregated_element": null, "method": "Periodic cells of alternating semiconductor and contact, each with two interfaces and its own orientation of the contact, which takes the strain. The learned potential PET-MAD chose each cell's endings and arrangement. Our DFT code then relaxed all but the semiconductor's middle in r²SCAN (PAW, 480 eV). A barrier joins r²SCAN's Fermi level to the bulk's HSE06 band edges through the electrostatic potential in that middle, with spin–orbit coupling in the valence edge. It and the interface energy are means of the cell's two interfaces. The interface energy is against the bulk semiconductor and the strained contact, whose strain energy is the learned potential's, at the chemical potentials given, which are in the middle of any range that is left free, and against the pure element for any added atoms. That with no reservoir has each cell at the potentials that favour it least, of those that the two crystals allow. A relaxation has settled once its forces are under 0.12 eV/Å and the next step promises under 0.03 eV, or once they are under 0.35 eV/Å and two steps have gained under 0.03 eV.", "check_against_measurements": {"summary": "The calculated electron barriers were compared with 84 published values, for cleanly laid metals and a few silicides on 16 semiconductors, and their difference between two semiconductors under one contact was 0.42 eV off (root mean square), or 0.38 eV without two partly finished cases. Diamond, SiC, GaN and ZnO were then set aside, as their barriers had been 0.6 to 1.2 eV off in separate checks of changing the contact, and on the other eleven it was 0.30 eV off, against 0.58 eV for predicting none, with barriers that were 0.16 eV too low on average, and nearly 0.4 eV on ZnS, ZnTe and CdTe. The difference between two contacts on one III–V crystal was worse than predicting none, and so was that between two nitrides or other such compounds on Si or Ge. On Ge, counting a later comparison, six of the seven contacts that were calculated under 0.35 eV measure 0.49 to 0.60. The ordered alloys, InAs, GaSb, AlSb, AlP, BP, BAs, BeTe, CdSe, the polar faces of CdS, compound contacts on any of these but Si and Ge, hole barriers, interface energies and the effect of changing the face are unchecked.", "properties": {"electron barrier": {"bar": "missed, with an error in a change of 0.42 eV, against a bar of 0.40 and 1.50 for predicting no change, once two partly finished cases are counted", "least_change_taken_as_resolved": "0.45 eV"}}, "failed": {"a barrier's change between two contacts on one III–V crystal": "an error in a change of 0.22 eV, against a bar of 0.40 and 0.17 for predicting no change", "a barrier's change between two nitrides or other such compounds on Si or Ge": "an error in a change of 0.36 eV, against a bar of 0.40 and 0.26 for predicting no change"}}, "notes": ["with one cell, the barrier is that of the arrangement found, and another search could give a different one", "arsenic's chemical potential is against its layers as r²SCAN relaxed them, which lie much further apart than in grey arsenic", "every interface is clean and at 0 K; the search lets the outer 3 to 4 Å of each crystal mix, which for a reactive metal can take up most or all of the contact, as that may be only 11 Å thick", "the search is short and can miss the lowest arrangement, and the barriers have no image lowering or band bending", "the k-mesh is shifted to leave out the zone's centre, so states at a band's very edge aren't sampled; a negative barrier means that the Fermi level lies in the band, and its size is rough", "VASP supplied the band edges' small steps from the k-mesh to the true extrema, and the spin–orbit shift"], "electron_barrier_eV": 0.41, "hole_barrier_eV": 0.82, "hse06_band_gap_eV": 1.23, "interface_energy_J_per_m2": 1.1, "interface_energy_with_no_reservoir_J_per_m2": 1.17, "values_are": "means over the cells", "cells_without_a_result": 0, "barrier_standard_error_eV": 0.14, "barrier_standard_error_is": "from the 0.14 eV by which such a contact's cells usually scatter", "chemical_potentials_against_the_elements_eV": {"Ga": -0.45, "As": -0.45, "Ta": -0.3, "Ge": -0.15}, "cells": [{"contact_face": "(10-10)", "contact_strains_percent": [3.0, -1.2], "area_angstrom2": 68.2, "formula": "As39Ga39Ge40Ta22", "electron_barrier_eV": 0.41, "hole_barrier_eV": 0.82, "interface_energy_J_per_m2": 1.1, "rough_electron_barriers_at_the_semiconductors_upper_and_lower_faces_from_the_field_in_its_middle_eV": [0.48, 0.33], "k_mesh": [4, 4, 1], "largest_force_eV_per_angstrom": 0.106, "relaxation_settled": true, "thickest_mixed_layer_angstrom": 0.0, "contact_atoms": 62, "contact_atoms_over_3.6_angstrom_from_the_semiconductors": 41, "structure_from_the_learned_potential": {"lattice_angstrom": [[4.01, 5.671, 0.0], [-8.019, 5.671, 0.0], [-0.219, -2.434, 41.091]], "species": ["Ta", "Ta", "Ge", "Ge", "Ge", "Ge", "Ge", "Ge", "Ta", "Ta", "Ta", "Ta", "Ge", "Ge", "As", "Ga", "As", "Ga", "Ga", "As", "Ga", "As", "Ga", "As", "As", "Ga", "Ga", "Ga", "Ga", "As", "As", "As", "Ga", "As", "Ga", "As", "Ga", "As", "Ga", "As", "Ga", "As", "Ga", "As", "Ga", "As", "Ga", "As", "Ga", "As", "Ga", "As", "Ga", "As", "Ga", "As", "Ga", "As", "Ga", "As", "Ga", "As", "Ga", "As", "Ga", "As", "Ga", "As", "Ga", "As", "Ga", "As", "Ga", "As", "As", "As", "As", "Ga", "Ga", "Ga", "Ga", "Ga", "Ga", "As", "As", "As", "As", "As", "Ga", "As", "Ga", "Ga", "Ge", "Ge", "Ta", "Ta", "Ta", "Ta", "Ge", "Ge", "Ge", "Ge", "Ge", "Ge", "Ta", "Ta", "Ge", "Ge", "Ge", "Ge", "Ge", "Ge", "Ta", "Ta", "Ta", "Ta", "Ge", "Ge", "Ge", "Ge", "Ge", "Ge", "Ta", "Ta", "Ge", "Ge", "Ge", "Ge", "Ge", "Ge", "Ta", "Ta", "Ta", "Ta", "Ge", "Ge", "Ge", "Ge", "Ge", "Ge"], "cartesian_positions_angstrom": [[-3.913, 8.361, -16.379], [0.107, 5.558, -16.279], [-3.614, 10.977, -15.731], [0.4, 8.17, -15.503], [-4.182, 5.76, -15.519], [-0.139, 2.978, -15.411], [-1.911, 6.946, -14.97], [2.139, 4.112, -14.883], [-6.161, 7.149, -14.356], [2.483, 6.658, -14.34], [-1.726, 9.632, -14.242], [-2.181, 4.336, -14.189], [-3.89, 8.257, -13.513], [0.128, 5.918, -13.364], [-3.647, 11.199, -12.732], [-1.346, 7.76, -12.294], [-3.989, 4.348, -12.236], [-2.259, 2.395, -12.151], [1.451, 2.507, -12.059], [-0.326, 4.134, -11.79], [-3.943, 11.437, -10.142], [-2.022, 7.082, -10.038], [-4.018, 5.655, -10.104], [1.944, 6.995, -9.972], [-5.956, 7.164, -9.943], [-0.092, 5.621, -9.854], [-2.015, 8.536, -8.026], [-2.033, 2.808, -8.014], [-5.966, 8.547, -7.957], [-3.99, 9.974, -8.109], [-4.008, 4.26, -8.064], [-0.012, 4.182, -7.936], [-4.01, 5.671, -6.015], [-2.005, 7.088, -6.015], [0.0, 0.0, -6.015], [-6.015, 7.088, -6.015], [0.0, 5.671, -6.015], [-2.005, 1.418, -6.015], [-2.005, 8.506, -4.01], [-4.01, 4.253, -4.01], [2.005, 2.835, -4.01], [-4.01, 9.924, -4.01], [-2.005, 2.835, -4.01], [0.0, 4.253, -4.01], [-4.01, 5.671, -2.005], [-2.005, 7.088, -2.005], [0.0, 0.0, -2.005], [-6.015, 7.088, -2.005], [0.0, 5.671, -2.005], [-2.005, 1.418, -2.005], [-2.005, 8.506, 0.0], [-4.01, 4.253, 0.0], [2.005, 2.835, 0.0], [-4.01, 9.924, 0.0], [-2.005, 2.835, 0.0], [0.0, 4.253, 0.0], [-4.01, 5.671, 2.005], [-2.005, 7.088, 2.005], [0.0, 0.0, 2.005], [-6.015, 7.088, 2.005], [0.0, 5.671, 2.005], [-2.005, 1.418, 2.005], [-2.005, 8.506, 4.01], [-4.01, 4.253, 4.01], [2.005, 2.835, 4.01], [-4.01, 9.924, 4.01], [-2.005, 2.835, 4.01], [0.0, 4.253, 4.01], [-4.01, 5.671, 6.015], [-2.005, 7.088, 6.015], [0.0, 0.0, 6.015], [-6.015, 7.088, 6.015], [0.0, 5.671, 6.015], [-2.005, 1.418, 6.015], [0.003, 4.202, 7.944], [-4.035, 4.196, 7.992], [-3.982, 9.972, 8.071], [-5.972, 8.561, 7.966], [-2.018, 2.829, 8.028], [-2.029, 8.458, 8.085], [0.012, 5.645, 9.852], [-4.077, 5.657, 9.912], [-4.036, 11.493, 10.021], [-5.968, 7.198, 9.968], [1.934, 7.175, 10.104], [-2.015, 6.961, 10.138], [-5.052, 4.459, 11.924], [0.85, 4.608, 11.938], [-5.44, 8.482, 12.018], [-3.525, 10.491, 12.227], [1.471, 7.676, 12.575], [-1.73, 7.145, 12.639], [-0.315, 3.034, 13.335], [-3.952, 6.002, 13.439], [-3.787, 8.544, 14.129], [-0.428, 8.957, 14.184], [0.249, 5.791, 14.189], [3.541, 6.223, 14.217], [-2.085, 4.539, 14.657], [-6.151, 7.369, 14.664], [2.202, 4.238, 15.363], [-2.426, 10.47, 15.426], [-1.78, 7.106, 15.564], [1.554, 7.658, 15.574], [-0.102, 3.126, 16.233], [-4.124, 5.94, 16.244], [-0.44, 9.014, 16.952], [3.593, 6.137, 16.926], [-3.824, 8.593, 16.898], [0.234, 5.723, 16.955], [-6.125, 7.368, 17.548], [-2.108, 4.538, 17.578], [-2.447, 10.437, 18.362], [1.566, 7.606, 18.392], [2.223, 4.291, 18.372], [-1.784, 7.134, 18.383], [-4.12, 5.949, 19.096], [-0.107, 3.105, 19.103], [-3.768, 8.528, 19.778], [0.239, 5.694, 19.808], [3.546, 6.2, 19.798], [-0.462, 9.034, 19.808], [-6.124, 7.369, 20.487], [-2.119, 4.529, 20.5], [-2.434, 10.422, 21.176], [1.577, 7.585, 21.206], [2.209, 4.31, 21.189], [-1.801, 7.142, 21.199], [-0.107, 3.116, 21.893], [-4.125, 5.945, 21.879], [3.554, 6.191, 22.615], [-0.438, 9.017, 22.64], [0.226, 5.713, 22.652], [-3.796, 8.541, 22.588], [-6.144, 7.379, 23.405], [-2.105, 4.512, 23.394], [2.254, 4.322, 24.055], [-1.744, 7.112, 24.07], [1.557, 7.578, 24.096], [-2.487, 10.457, 24.009]]}, "structure_relaxed_in_r2scan": {"lattice_angstrom": [[4.01, 5.671, 0.0], [-8.019, 5.671, 0.0], [-0.236, -2.448, 41.064]], "species": ["Ta", "Ta", "Ge", "Ge", "Ge", "Ge", "Ge", "Ge", "Ta", "Ta", "Ta", "Ta", "Ge", "Ge", "As", "Ga", "As", "Ga", "Ga", "As", "Ga", "As", "Ga", "As", "As", "Ga", "Ga", "Ga", "Ga", "As", "As", "As", "Ga", "As", "Ga", "As", "Ga", "As", "Ga", "As", "Ga", "As", "Ga", "As", "Ga", "As", "Ga", "As", "Ga", "As", "Ga", "As", "Ga", "As", "Ga", "As", "Ga", "As", "Ga", "As", "Ga", "As", "Ga", "As", "Ga", "As", "Ga", "As", "Ga", "As", "Ga", "As", "Ga", "As", "As", "As", "As", "Ga", "Ga", "Ga", "Ga", "Ga", "Ga", "As", "As", "As", "As", "As", "Ga", "As", "Ga", "Ga", "Ge", "Ge", "Ta", "Ta", "Ta", "Ta", "Ge", "Ge", "Ge", "Ge", "Ge", "Ge", "Ta", "Ta", "Ge", "Ge", "Ge", "Ge", "Ge", "Ge", "Ta", "Ta", "Ta", "Ta", "Ge", "Ge", "Ge", "Ge", "Ge", "Ge", "Ta", "Ta", "Ge", "Ge", "Ge", "Ge", "Ge", "Ge", "Ta", "Ta", "Ta", "Ta", "Ge", "Ge", "Ge", "Ge", "Ge", "Ge"], "cartesian_positions_angstrom": [[-3.868, 8.39, -16.321], [0.153, 5.578, -16.234], [-3.62, 10.997, -15.7], [0.406, 8.199, -15.496], [-4.175, 5.785, -15.466], [-0.112, 2.98, -15.426], [-1.887, 6.95, -14.93], [2.146, 4.118, -14.902], [-6.18, 7.11, -14.305], [2.481, 6.716, -14.327], [-1.71, 9.668, -14.231], [-2.159, 4.299, -14.156], [-3.912, 8.344, -13.455], [0.187, 5.912, -13.321], [-3.705, 11.106, -12.73], [-1.406, 7.759, -12.295], [-3.968, 4.298, -12.211], [-2.256, 2.396, -12.112], [1.452, 2.567, -12.052], [-0.341, 4.163, -11.738], [-3.955, 11.371, -10.171], [-2.045, 7.086, -10.025], [-4.035, 5.644, -10.098], [1.96, 6.991, -9.961], [-5.987, 7.141, -9.951], [-0.1, 5.651, -9.83], [-2.025, 8.538, -8.022], [-2.035, 2.812, -8.015], [-5.975, 8.53, -7.972], [-4.003, 9.97, -8.09], [-4.015, 4.259, -8.051], [-0.013, 4.183, -7.927], [-4.01, 5.671, -6.015], [-2.005, 7.088, -6.015], [0.0, 0.0, -6.015], [-6.015, 7.088, -6.015], [0.0, 5.671, -6.015], [-2.005, 1.418, -6.015], [-2.005, 8.506, -4.01], [-4.01, 4.253, -4.01], [2.005, 2.835, -4.01], [-4.01, 9.924, -4.01], [-2.005, 2.835, -4.01], [0.0, 4.253, -4.01], [-4.01, 5.671, -2.005], [-2.005, 7.088, -2.005], [0.0, 0.0, -2.005], [-6.015, 7.088, -2.005], [0.0, 5.671, -2.005], [-2.005, 1.418, -2.005], [-2.005, 8.506, 0.0], [-4.01, 4.253, 0.0], [2.005, 2.835, 0.0], [-4.01, 9.924, 0.0], [-2.005, 2.835, 0.0], [0.0, 4.253, 0.0], [-4.01, 5.671, 2.005], [-2.005, 7.088, 2.005], [0.0, 0.0, 2.005], [-6.015, 7.088, 2.005], [0.0, 5.671, 2.005], [-2.005, 1.418, 2.005], [-2.005, 8.506, 4.01], [-4.01, 4.253, 4.01], [2.005, 2.835, 4.01], [-4.01, 9.924, 4.01], [-2.005, 2.835, 4.01], [0.0, 4.253, 4.01], [-4.01, 5.671, 6.015], [-2.005, 7.088, 6.015], [0.0, 0.0, 6.015], [-6.015, 7.088, 6.015], [0.0, 5.671, 6.015], [-2.005, 1.418, 6.015], [0.004, 4.195, 7.925], [-4.036, 4.201, 7.976], [-3.984, 9.968, 8.056], [-5.972, 8.549, 7.974], [-2.019, 2.831, 8.029], [-2.027, 8.459, 8.089], [0.018, 5.634, 9.844], [-4.08, 5.666, 9.906], [-4.063, 11.451, 10.044], [-5.992, 7.175, 9.968], [1.933, 7.175, 10.088], [-2.01, 6.959, 10.118], [-5.02, 4.432, 11.888], [0.811, 4.539, 11.911], [-5.452, 8.456, 12.024], [-3.523, 10.454, 12.242], [1.472, 7.677, 12.535], [-1.733, 7.175, 12.6], [-0.38, 3.02, 13.282], [-3.872, 5.967, 13.365], [-3.769, 8.533, 14.142], [-0.449, 8.932, 14.178], [0.313, 5.861, 14.158], [3.499, 6.227, 14.237], [-2.052, 4.547, 14.703], [-6.172, 7.388, 14.692], [2.201, 4.252, 15.364], [-2.428, 10.473, 15.396], [-1.763, 7.108, 15.553], [1.551, 7.691, 15.574], [-0.092, 3.109, 16.237], [-4.123, 5.951, 16.187], [-0.436, 9.028, 16.94], [3.597, 6.134, 16.919], [-3.816, 8.613, 16.887], [0.247, 5.733, 16.925], [-6.122, 7.373, 17.552], [-2.107, 4.55, 17.582], [-2.434, 10.437, 18.353], [1.576, 7.622, 18.384], [2.226, 4.289, 18.371], [-1.781, 7.141, 18.383], [-4.118, 5.962, 19.088], [-0.105, 3.116, 19.105], [-3.765, 8.539, 19.778], [0.244, 5.708, 19.803], [3.547, 6.205, 19.803], [-0.45, 9.041, 19.805], [-6.11, 7.373, 20.483], [-2.108, 4.534, 20.494], [-2.425, 10.427, 21.187], [1.578, 7.598, 21.222], [2.219, 4.321, 21.191], [-1.795, 7.157, 21.201], [-0.102, 3.122, 21.883], [-4.111, 5.949, 21.889], [3.568, 6.201, 22.629], [-0.439, 9.022, 22.658], [0.23, 5.705, 22.651], [-3.79, 8.55, 22.594], [-6.129, 7.383, 23.397], [-2.111, 4.522, 23.386], [2.238, 4.329, 24.052], [-1.739, 7.13, 24.088], [1.566, 7.592, 24.109], [-2.476, 10.453, 24.043]]}}], "notes_on_the_results": {"notes": ["the search could add or remove atoms at the chemical potentials given, as if from a reservoir, and the interface energy includes what that gained; had the two crystals been their only source, with pure elements left over, the same cells would give 1.17 J/m², or less if those elements reacted in turn", "the calculated gap is 0.2 to 0.4 eV narrower than the measured one"]}, "run_times": ["structure search with the learned potential PET-MAD, 2 runs (140 to 196 atoms): 466 to 1,156 s each on 16 vCPUs (AMD EPYC, Intel Xeon).", "r²SCAN relaxation in our DFT code (140 atoms): 206 s on 16 vCPUs (AMD EPYC).", "r²SCAN single point in our DFT code (140 atoms): 300 s on 60 vCPUs (AMD EPYC)."]}